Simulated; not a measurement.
{"material": "amorphous SiO₂/largely crystalline HfO₂ with an oxide layer of 75% Al and 25% Sc", "family": "dipole layers between amorphous silica and largely crystalline hafnia", "design": {"dopant": "Sc", "codopant": "Al", "share": 75}, "added_cations_1e14_per_cm2": {"Al": 5.44, "Sc": 1.81}, "method": "Learned potentials made this structure. NEP89 quenched the two films, and PET-MAD relaxed them, and then, with every mass set to 25 u, melted the middle of the stack at 5000 K, held it at 3200 K for 4.5 ps, cooled it to 1400 K in 9 ps and then to 100 K, and relaxed it. r²SCAN at 500 eV (PAW, Γ point, dipole correction) then relaxed it for up to 12 steps, towards 0.12 eV/Å. Atoms tagged 0 stayed where the potentials put them, and those tagged 2 moved as one body. The undoped stacks' and crystalline oxides' values were calculated beforehand in the DFT code, with the same PAW files. A threshold shift is the vacuum step of a blank, which is the same stack with a layer of HfO₂, less this stack's.", "check_against_measurements": "This method missed its check: for six elements, differences between mean shifts were 0.32 V off, where 0.25 was allowed and predicting no change gives 0.44. That supports a large change's direction, and not its size. The other quantities are unchecked. Measured with Al alone, in other stacks: +40 mV for each 10¹⁴/cm² (Suarez-Segovia et al., IEEE Electron Device Letters), and +0.12 V for 0.56 nm of its oxide (Zheng et al., IEEE Transactions on Electron Devices, 2022). Measured with Sc alone, in other stacks: −0.05 V for a whole film of its oxide, with fixed charge taken out (Adachi et al., ECS Transactions 11(4), 157, 2007).", "limits": "There is no silicon channel, gate metal or fixed charge, and the layer was put at the interface by hand. The potentials have no explicit long-range electrostatics. PET-MAD's energies favour large dipoles more than r²SCAN's do, so it probably exaggerates differences between layers. The slab's free faces can set its gap. The melt's height is fixed by an assumed volume for each oxide, which the added thickness mostly repeats.", "note": "This is one small glass. Its step scatters from glass to glass by 0.6 to 1.2 V, depending on the layer, so only the mean of many is a prediction. A state's shares are as the DFT code divides it among the atoms, and another division would give other shares.", "zero_of_the_shifts": "The blank only adds HfO₂ to HfO₂, which should shift nothing, yet its vacuum step lies 0.26 ± 0.05 V from that of the stack with no layer, for an unknown cause. So the zero of these shifts is unsure by about that much, and those from the blank were mostly more negative than the measured ones.", "threshold_shift_of_all_cells_V": {"mean": 0.098, "standard_error": 0.076, "cells": 128, "mean_from_the_stack_with_no_layer": 0.363}, "r2SCAN": {"vacuum_step_hafnia_less_silica_eV": -2.04, "slab_gap_eV": 4.205, "highest_filled_state_shares": {"Si": 0.0, "O": 0.95, "Hf": 0.05, "Sc": 0.0, "Al": 0.0}, "lowest_empty_state_shares": {"Si": 0.01, "O": 0.42, "Hf": 0.48, "Sc": 0.09, "Al": 0.01}, "threshold_shift_V": 0.346, "largest_force_left_eV_per_angstrom": 0.109, "dopants": {"Al": {"effective_coordination_number": 3.86, "oxygen_bond_angstrom": 1.769, "share_of_its_oxygens_on_Si": 0.59, "share_of_its_oxygens_on_Hf": 0.45}, "Sc": {"effective_coordination_number": 4.96, "oxygen_bond_angstrom": 2.084, "share_of_its_oxygens_on_Si": 0.22, "share_of_its_oxygens_on_Hf": 0.67}}, "Si_O_Si_bridges": 40, "oxygens_on_one_Si": 16, "O_O_bonds": 0}, "structure_from_the_learned_potentials": {"cell_angstrom": [10.5, 10.5, 29.0], "elements": "Si O O O O O Si O O O O O Si Si O Si O O O Si O O O Si O Si Si Si O O Si Si O Si Si Si O O O Si Si O Si O O Si O O O O O Si O Si O O O O Si O Si O Si O O O O O O O O O O O O O O O Hf Hf O O O O O Hf Hf Hf Hf O O O O O O O Hf O Hf Hf O Hf O Hf Hf O O O O O Hf O O O O O O Hf O O O Hf O O Hf Hf O Hf O O Hf O Hf Hf O Hf O O O O O O Hf Hf O O Sc O O Al Sc O Al O O O Al O Al O O Al O Al", "tags": "11011111001111111000010010000111011000100000100000101010101000101110011111122212122121211121221121222221222111211212211212111112221221221112221111111111111111111111", "positions_angstrom": [[7.265, 3.481, 12.537], [0.727, 3.32, 12.546], [5.498, 1.942, 7.984], [5.437, 7.961, 12.001], [3.311, 3.622, 14.244], [3.675, 3.148, 11.687], [2.248, 6.394, 9.675], [2.072, 1.024, 12.064], [8.62, 5.064, 6.884], [3.021, 6.167, 8.19], [8.238, 3.753, 13.751], [5.738, 3.242, 13.329], [6.748, 8.415, 11.157], [4.197, 3.977, 12.938], [3.25, 7.732, 13.367], [3.512, 7.557, 14.957], [7.863, 7.264, 11.433], [2.45, 4.68, 5.981], [6.457, 4.384, 8.213], [3.416, 8.642, 6.445], [3.221, 0.674, 7.624], [8.333, 5.818, 9.37], [1.993, 8.897, 7.241], [6.089, 3.212, 7.161], [6.192, 5.546, 19.713], [8.752, 9.887, 7.506], [2.376, 6.126, 6.675], [6.188, 8.374, 7.996], [5.011, 3.895, 6.158], [3.835, 1.3, 10.02], [4.1, 7.059, 12.147], [3.529, 1.498, 11.594], [9.232, 0.253, 6.206], [8.285, 5.772, 10.965], [0.714, 4.843, 11.875], [0.744, 7.982, 7.767], [3.233, 3.182, 7.976], [9.786, 8.64, 7.678], [1.083, 7.49, 9.299], [7.53, 5.58, 8.0], [8.826, 3.444, 6.785], [0.48, 1.343, 7.824], [0.002, 1.269, 6.264], [3.533, 9.895, 5.414], [3.335, 7.018, 10.723], [3.462, 3.5, 6.377], [7.404, 2.807, 6.314], [4.726, 8.61, 7.378], [8.807, 0.345, 8.825], [3.287, 2.171, 5.47], [5.06, 7.186, 15.138], [3.953, 1.818, 8.525], [10.158, 7.235, 15.059], [2.821, 0.724, 6.017], [1.296, 5.803, 13.02], [9.991, 2.781, 5.857], [4.467, 5.52, 12.618], [9.069, 2.975, 8.327], [8.106, 0.588, 12.382], [6.768, 6.92, 7.578], [9.789, 1.638, 8.884], [0.836, 6.633, 6.837], [9.844, 8.198, 16.286], [7.237, 9.408, 7.332], [7.406, 9.828, 11.65], [7.459, 2.017, 11.826], [1.567, 5.123, 10.472], [3.229, 7.18, 5.764], [1.272, 0.677, 5.503], [7.158, 4.678, 11.48], [4.972, 1.235, 15.259], [6.275, 8.53, 9.611], [7.765, 2.06, 16.211], [8.868, 5.368, 19.923], [8.918, 2.024, 19.904], [10.033, 5.419, 23.536], [1.976, 5.424, 23.576], [7.544, 3.676, 21.768], [2.491, 1.773, 18.132], [0.828, 0.169, 23.156], [6.195, 8.859, 19.645], [10.07, 3.668, 21.579], [1.977, 8.918, 23.576], [3.232, 9.01, 15.724], [4.777, 5.43, 23.517], [10.202, 0.403, 19.519], [3.408, 8.923, 22.041], [10.32, 4.019, 19.438], [8.841, 3.778, 15.648], [9.029, 0.339, 17.926], [4.779, 1.93, 23.519], [0.74, 8.514, 17.091], [10.07, 7.17, 21.58], [4.819, 7.175, 21.559], [0.224, 4.522, 15.271], [7.43, 5.285, 16.131], [8.661, 5.426, 22.064], [2.406, 6.472, 15.59], [8.66, 1.926, 22.063], [0.828, 7.171, 23.158], [7.546, 7.178, 21.768], [6.069, 0.178, 23.151], [4.778, 8.928, 23.515], [2.477, 8.931, 17.909], [0.829, 3.67, 23.158], [2.29, 0.17, 21.758], [4.818, 3.674, 21.563], [6.186, 1.827, 19.822], [8.86, 7.507, 17.444], [3.676, 5.169, 19.552], [6.07, 3.677, 23.151], [4.661, 5.014, 16.722], [3.603, 8.936, 19.827], [7.218, 5.428, 23.58], [3.542, 1.751, 19.936], [2.292, 3.674, 21.761], [10.033, 8.926, 23.535], [7.765, 9.06, 18.298], [6.768, 3.728, 18.221], [1.979, 1.92, 23.575], [2.374, 1.296, 16.001], [6.07, 7.178, 23.148], [6.364, 7.146, 17.737], [8.984, 9.52, 15.786], [5.02, 7.191, 19.441], [7.74, 5.526, 18.297], [3.572, 7.246, 17.94], [3.409, 1.923, 22.044], [7.22, 1.93, 23.586], [7.542, 0.18, 21.769], [5.189, 3.64, 19.492], [7.217, 8.929, 23.581], [3.408, 5.425, 22.043], [5.051, 0.156, 19.458], [2.289, 7.173, 21.756], [8.66, 8.929, 22.062], [8.946, 9.205, 19.868], [9.208, 3.95, 17.735], [2.315, 3.583, 16.843], [4.817, 0.176, 21.562], [10.037, 1.92, 23.532], [10.068, 0.166, 21.576], [2.721, 5.399, 17.696], [7.602, 1.875, 18.284], [6.51, 0.157, 17.929], [1.068, 5.335, 18.724], [4.286, 3.198, 16.022], [4.678, 0.802, 12.497], [10.051, 1.947, 15.192], [5.895, 6.194, 16.25], [1.317, 2.853, 14.907], [10.393, 1.942, 10.296], [8.731, 0.738, 15.404], [9.681, 0.645, 12.558], [9.68, 5.273, 11.558], [3.826, 0.006, 17.687], [3.732, 0.197, 15.878], [7.441, 0.65, 13.937], [5.753, 1.323, 13.724], [1.5, 10.458, 18.779], [4.402, 2.592, 17.875], [0.461, 1.671, 11.867], [0.827, 2.298, 19.099], [0.865, 6.075, 14.667]]}, "structure_after_r2SCAN": {"cell_angstrom": [10.5, 10.5, 29.0], "elements": "Si O O O O O Si O O O O O Si Si O Si O O O Si O O O Si O Si Si Si O O Si Si O Si Si Si O O O Si Si O Si O O Si O O O O O Si O Si O O O O Si O Si O Si O O O O O O O O O O O O O O O Hf Hf O O O O O Hf Hf Hf Hf O O O O O O O Hf O Hf Hf O Hf O Hf Hf O O O O O Hf O O O O O O Hf O O O Hf O O Hf Hf O Hf O O Hf O Hf Hf O Hf O O O O O O Hf Hf O O Sc O O Al Sc O Al O O O Al O Al O O Al O Al", "tags": "11011111001111111000010010000111011000100000100000101010101000101110011111122212122121211121221121222221222111211212211212111112221221221112221111111111111111111111", "positions_angstrom": [[7.259, 3.722, 12.434], [0.718, 3.538, 12.53], [5.498, 1.942, 7.984], [5.473, 8.178, 11.977], [3.3, 3.942, 14.124], [3.708, 3.337, 11.595], [2.285, 6.483, 9.654], [2.076, 1.258, 12.098], [8.62, 5.064, 6.884], [3.021, 6.167, 8.19], [8.235, 4.054, 13.628], [5.738, 3.511, 13.227], [6.787, 8.61, 11.131], [4.2, 4.23, 12.816], [3.208, 8.055, 13.208], [3.451, 8.014, 14.813], [7.925, 7.474, 11.375], [2.45, 4.68, 5.981], [6.457, 4.384, 8.213], [3.416, 8.642, 6.445], [3.221, 0.674, 7.624], [8.374, 5.918, 9.32], [1.993, 8.897, 7.241], [6.089, 3.212, 7.161], [6.126, 6.042, 19.557], [8.752, 9.887, 7.506], [2.376, 6.126, 6.675], [6.188, 8.374, 7.996], [5.011, 3.895, 6.158], [3.827, 1.353, 10.037], [4.108, 7.315, 12.063], [3.531, 1.683, 11.588], [9.232, 0.253, 6.206], [8.314, 5.976, 10.906], [0.728, 5.05, 11.842], [0.744, 7.982, 7.767], [3.233, 3.182, 7.976], [9.786, 8.64, 7.678], [1.077, 7.526, 9.301], [7.53, 5.58, 8.0], [8.826, 3.444, 6.785], [0.48, 1.343, 7.824], [0.002, 1.269, 6.264], [3.533, 9.895, 5.414], [3.371, 7.208, 10.632], [3.462, 3.5, 6.377], [7.404, 2.807, 6.314], [4.726, 8.61, 7.378], [8.807, 0.345, 8.825], [3.287, 2.171, 5.47], [5.004, 7.686, 15.017], [3.953, 1.818, 8.525], [10.14, 7.673, 14.911], [2.821, 0.724, 6.017], [1.294, 6.064, 12.945], [9.991, 2.781, 5.857], [4.469, 5.779, 12.542], [9.069, 2.975, 8.327], [8.087, 0.825, 12.366], [6.768, 6.92, 7.578], [9.789, 1.638, 8.884], [0.836, 6.633, 6.837], [9.8, 8.62, 16.15], [7.237, 9.408, 7.332], [7.417, 10.037, 11.642], [7.475, 2.249, 11.751], [1.637, 5.221, 10.478], [3.229, 7.18, 5.764], [1.272, 0.677, 5.503], [7.142, 4.918, 11.385], [4.935, 1.672, 15.219], [6.285, 8.626, 9.596], [7.698, 2.527, 16.064], [8.804, 5.87, 19.763], [8.832, 2.515, 19.741], [9.941, 5.926, 23.367], [1.884, 5.931, 23.406], [7.452, 4.183, 21.598], [2.412, 2.258, 17.978], [0.736, 0.676, 22.987], [6.114, 9.354, 19.475], [9.978, 4.175, 21.41], [1.885, 9.425, 23.406], [3.14, 9.471, 15.546], [4.686, 5.937, 23.348], [10.114, 0.908, 19.342], [3.316, 9.43, 21.872], [10.252, 4.517, 19.28], [8.802, 4.226, 15.521], [8.956, 0.841, 17.737], [4.687, 2.437, 23.35], [0.683, 8.914, 16.974], [9.978, 7.677, 21.41], [4.727, 7.682, 21.39], [0.182, 4.96, 15.179], [7.38, 5.749, 15.961], [8.569, 5.933, 21.894], [2.362, 6.918, 15.461], [8.568, 2.433, 21.894], [0.736, 7.678, 22.989], [7.454, 7.685, 21.599], [5.977, 0.685, 22.982], [4.686, 9.434, 23.346], [2.398, 9.411, 17.776], [0.738, 4.177, 22.989], [2.198, 0.677, 21.588], [4.726, 4.18, 21.393], [6.103, 2.325, 19.676], [8.794, 7.949, 17.3], [3.603, 5.658, 19.38], [5.978, 4.184, 22.981], [4.628, 5.494, 16.597], [3.515, 9.431, 19.678], [7.126, 5.935, 23.411], [3.444, 2.237, 19.779], [2.2, 4.18, 21.591], [9.941, 9.433, 23.366], [7.688, 9.535, 18.12], [6.693, 4.21, 18.059], [1.888, 2.426, 23.406], [2.292, 1.736, 15.867], [5.978, 7.685, 22.978], [6.303, 7.629, 17.58], [8.955, 9.946, 15.671], [4.952, 7.685, 19.276], [7.678, 6.006, 18.142], [3.513, 7.738, 17.788], [3.317, 2.43, 21.874], [7.128, 2.436, 23.416], [7.45, 0.686, 21.6], [5.12, 4.147, 19.333], [7.126, 9.436, 23.412], [3.316, 5.932, 21.874], [4.97, 0.657, 19.292], [2.198, 7.68, 21.587], [8.568, 9.436, 21.892], [8.853, 9.714, 19.691], [9.133, 4.427, 17.599], [2.306, 4.052, 16.698], [4.725, 0.683, 21.393], [9.946, 2.427, 23.362], [9.976, 0.673, 21.407], [2.648, 5.896, 17.516], [7.512, 2.362, 18.134], [6.431, 0.646, 17.78], [1.0, 5.816, 18.552], [4.295, 3.664, 15.908], [4.676, 1.027, 12.522], [10.026, 2.389, 15.159], [5.852, 6.671, 16.092], [1.286, 3.278, 14.791], [10.384, 1.977, 10.295], [8.72, 1.177, 15.35], [9.653, 0.903, 12.625], [9.699, 5.467, 11.506], [3.745, 0.469, 17.537], [3.643, 0.65, 15.735], [7.402, 0.966, 13.906], [5.742, 1.64, 13.706], [1.405, 10.947, 18.607], [4.354, 3.042, 17.741], [0.455, 1.86, 11.878], [0.736, 2.79, 18.924], [0.828, 6.487, 14.546]]}, "run_times": ["melt and quench of 2 cells with the learned potential PET-MAD, 64 runs (164 atoms): 2,439 to 7,395 s each on 4 vCPUs (AMD EPYC, Intel Xeon).", "r²SCAN relaxation, 128 runs (164 atoms): 96 to 941 s each on 16 vCPUs (AMD EPYC, Intel Xeon).", "HSE06 single point, 4 runs (164 atoms): 360 to 808 s each on 16 vCPUs (AMD EPYC, Intel Xeon)."]}